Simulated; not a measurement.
{"formula": "Na6CdCl8", "space_group": "Fm-3m", "property": "point defect", "of": {"defect": "interstitial H"}, "method": {"name": "DD-RSH-CAM supercell at one k-point, with the atoms held where r²SCAN left them after a search in PBEsol, and corrected for its size", "program": "VASP 6.6.1, with our DFT code for the band gap and the permittivities, and pydefect 0.10.1 for the correction"}, "notes": ["Charges from +1 to −1 were calculated, in a supercell of 60 atoms whose images lie 11.2 Å apart. There, at one mean-value k-point, away from Γ, VASP relaxed eleven defect structures with PBEsol, and then, with r²SCAN, the best at each charge that the defect held. A relaxation stops, often at its first step in the second functional, once it is predicted to gain under 4 meV more in the first or 8 meV in the second, and that gain is counted. One that runs out of steps may have up to 50 meV left. The size correction (after Kumagai and Oba) uses a static permittivity of 5.4.", "VASP then ran DD-RSH-CAM on four of the defect's structures and on the perfect cell, with the atoms held. Those are the states that were stable in r²SCAN or might become so, and the hybrid hasn't tested any other charge. The valence-band top is the perfect cell's highest level, moved by r²SCAN's step from its k-point to the true top, and the gap of 8.1 eV is DD-RSH-CAM's by our DFT code. DD-RSH-CAM's share of exact exchange falls from 100% at short range to 40% at long range, which is the inverse of the crystal's electronic permittivity, and is half way between at 0.4 Å.", "Only its likeliest places were calculated, so a lower one may have been missed. Only the nearest neighbours are listed, so longer bonds may be left out.", "The remaining notes are on the crystal's structure and ground state.", "The gap of a halide in r²SCAN is typically 25 to 35% too narrow, by our tests."], "values": {"host_band_gap_eV": 8.1, "stable_charges": [1, -1], "transition_levels": [{"charges": "+1/-1", "above_valence_band_eV": 5.31, "below_conduction_band_eV": 2.79}]}, "structure": {"cell": {"a": 11.217}, "sites": [["Na", "24d", 0, 0.25, 0.25], ["Cd", "4a", 0, 0, 0], ["Cl", "8c", 0.25, 0.25, 0.25], ["Cl", "24e", 0.2361, 0, 0]], "relaxed_in": "r²SCAN", "starting_structure": "a calculated one from the Materials Project"}, "ground_state": {"method": "r²SCAN", "program": "our DFT code", "energy_above_hull_meV_per_atom": 0, "magnetic_order": "none"}, "notes_on_the_results": {"notes": ["As the Fermi level rises through the gap, the defect's charge goes from +1 to −1. (+1/−1) lies 5.31 eV above the valence-band top and 2.79 eV below the conduction-band bottom. It takes more than one electron at once (negative U), and there the charge 0 lies 0.56 eV higher.", "Counting from the valence-band top, the study from r²SCAN's energies, in HSE06's gap of 5.6 eV, has (+1/0) at 3.29 eV; (0/−1) unsettled at 3.86 eV. That puts (+1/0) 2.31 eV below HSE06's conduction-band bottom. That study's energy at a charge of 0 isn't plain r²SCAN's, whose self-interaction tends to spread a carrier. The trapped electron's energy is taken from its orbital, as calculated in the same structure without that carrier.", "At a charge of +1, it has 1 Cl at 1.30 Å. At a charge of −1, it has 1 Cd at 1.71 Å, and 3 Cl atoms have moved 0.7 to 0.8 Å away from it.", "With self-interaction taken out, the study in r²SCAN traps an electron 2.31 eV from the conduction-band bottom, at a charge of 0. Methods can differ by half an eV or more on such a carrier, even on one structure."], "on_the_method": {"known_error": "This sort of defect wasn't checked systematically, but donors' levels deeper than 0.1 eV were 0.4 eV from measured ones on average, and anion vacancies' 0.2 eV."}}, "run_times": {"this_property": ["Our DFT code, r²SCAN DFPT permittivity and Born charges with their ground state (15 atoms, 3×3×3 k-mesh, further k-points of its own for the field's response): 25 s on 4 vCPUs (AMD EPYC).", "Our DFT code, RPA@r²SCAN dielectric matrix at one q-point with its ground state (15 atoms, 1 k-point, 1,472 empty bands, 150 eV screening cutoff): 18 s on 16 vCPUs (AMD EPYC).", "Our DFT code, DD-RSH-CAM single point (15 atoms, 16 k-points): 18 s on 16 vCPUs (Intel Xeon).", "Our DFT code, r²SCAN single point (15 atoms, 3×3×3 k-mesh): 8 s on 4 vCPUs (AMD EPYC).", "Our DFT code, HSE06 single point (15 atoms, 16 k-points): 18 s on 16 vCPUs (AMD EPYC).", "Our DFT code, r²SCAN single point with band energies (15 atoms, 4×4×4 k-mesh, bands at 4 k-points): 8 s on 4 vCPUs (AMD EPYC).", "Our DFT code, r²SCAN DFPT Γ-point phonons, permittivity and Born charges with their ground state (15 atoms, 3×3×3 k-mesh, further k-points of its own for the field's response): 25 s on 16 vCPUs (AMD EPYC).", "pydefect, finite-size charge corrections, 21 runs: 2 to 3 s each on 4 vCPUs, summing to 50 s.", "Its runs, timed or not, include those on the perfect crystal, and the semilocal search for the defect's structures."]}}